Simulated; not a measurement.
{"formula": "Ba5Ag2Au5", "space_group": "C2/m", "property": "Mössbauer parameters", "of": {"nucleus": "197Au"}, "method": {"name": "r²SCAN", "program": "dft", "known_error": "Those of linear gold(I) were 11 to 38% too small, and those of square-planar gold(III) up to 1.9 mm/s off, most of all where the measured one is near zero."}, "notes": ["Spin–orbit coupling is left out, which can move the gradients at and beside Au. In our tests it moved some heavy elements' by next to nothing, and Bi's in Bi₂Se₃ by over half.", "The line was fitted to shifts from −1.47 to +2.45 mm/s, so one outside that range may be further off."], "values": {"sites": {"Au1": {"isomer_shift_mm_per_s": null, "quadrupole_splitting_mm_per_s": -2.56, "Vzz_1e21_V_per_m2": -24.1, "asymmetry": 0.04, "Vzz_axis": "at 13° to its shortest bond (to Au)"}, "Au2": {"isomer_shift_mm_per_s": null, "quadrupole_splitting_mm_per_s": 2.66, "Vzz_1e21_V_per_m2": 23.9, "asymmetry": 0.55, "Vzz_axis": "at 88° to its shortest bond (to Ag)"}, "Au3": {"isomer_shift_mm_per_s": null, "quadrupole_splitting_mm_per_s": -2.1, "Vzz_1e21_V_per_m2": -19.7, "asymmetry": 0.06, "Vzz_axis": "towards a neighbouring Ag"}}}, "structure": {"cell": {"a": 17.037, "b": 4.575, "c": 12.803, "beta": 131.04}, "sites": [["Ba", "2a", 0, 0, 0], ["Ba", "4i", 0.1025, 0, 0.4152], ["Ba", "4i", 0.1952, 0, 0.8191], ["Ag", "4i", 0.354, 0, 0.7385], ["Au", "2d", 0, 0.5, 0.5], ["Au", "4i", 0.2685, 0, 0.3338], ["Au", "4i", 0.435, 0, 0.1389]], "relaxed_in": "r²SCAN", "starting_structure": "a calculated one from the Alexandria database"}, "ground_state": {"method": "r²SCAN", "program": "dft", "energy_above_hull_meV_per_atom": 40, "magnetic_order": "none"}, "notes_on_the_results": {"notes": ["The parameters are for atoms at rest. Velocities are for the γ ray of 77.3 keV. The splitting has the sign of eQVzz, for the ground level's tabulated quadrupole moment Q of +547 mb (Stone, IAEA, INDC(NDS)-0833, 2021). A site's number counts its element's sites in the structure's order.", "At Au1 the isomer shift comes out as +5.52 mm/s.", "At Au2 the isomer shift comes out as +6.40 mm/s.", "At Au3 the isomer shift comes out as +7.01 mm/s.", "By Löwdin's projections in the DFT code, Au1's d orbitals hold 9.76 electrons, and dxy + dx²−y² − (dxz + dyz)/2 − dz² is 0.00, with z along the axis of Vzz; Au2's d orbitals hold 9.73 electrons, and dxy + dx²−y² − (dxz + dyz)/2 − dz² is 0.00, with z along the axis of Vzz; Au3's d orbitals hold 9.74 electrons, and dxy + dx²−y² − (dxz + dyz)/2 − dz² is +0.01, with z along the axis of Vzz. These counts move charge from anions to cations, so they compare only between sites with like neighbours, and to about 0.03 electron. A positive imbalance makes Vzz more positive, but uneven p orbitals, which aren't counted, often outweigh it.", "The isomer shift is against a source in Pt, from the density at the nucleus by a straight line that is fitted to the measured shifts of 12 sites. It misses those by nearly a fifth of their range, so the shift isn't given as a value."]}, "run_times": {"this_property": ["r²SCAN single point with electric field gradients (12 atoms, 540 k-points): 51 s on 16 vCPUs (Intel Xeon).", "r²SCAN single point with electric field gradients on a coarser k-mesh as a check (12 atoms, 300 k-points): 94 s on 4 vCPUs (Intel Xeon).", "r²SCAN single point (12 atoms, 300 k-points): 34 s on 16 vCPUs (Intel Xeon).", "Together these used 29 vCPU-minutes."]}}